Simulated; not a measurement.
{"material": "amorphous Si₄O₅N₂", "defect": "As in place of Si", "method": "These results are calculated by density functional theory, in the hybrid HSE06 unless a key names another functional. The film is modelled by 6 periodic cells, with no surface, which were chosen from 32 for a low energy, a wide gap and few dangling bonds. First learned NEP potentials quenched them from the melt at about 4 K/ps and a chosen density, with springs against gas molecules, and the learned PET-MAD-S 1.6 annealed those. r²SCAN then aged each by keeping whichever of over 100 local disturbances lowered it, and r²SCAN+rVV10 relaxed it to zero stress. Plain r²SCAN then relaxed its atoms once more. Each site is a random Si atom of a cell. The film only relaxes about the defect, and isn't melted or annealed with it, so an impurity that was there during growth may be bonded otherwise. Our plane-wave PAW DFT code relaxed each charge at fixed volume and spin, first in r²SCAN (500 eV) from distorted starts and from the neighbouring charges' structures, and then in HSE06 (450 eV) from the best of those, at the k-point (¼, ¼, ¼), with Γ too for the band edges. Spin–orbit coupling and zero-point motion are left out. Charged cells have Kumagai and Oba's correction, and vertical levels that of Gake et al., both in our own code, with the film's dielectric constants from perturbation theory in r²SCAN, at Γ in one to three of its cells.", "known_error": "In our tests, mostly on vacancies, H and main-group guests in oxides and nitrides, a site's thermodynamic level in HSE06 moved by 0.05 eV in VASP at the same structures (root mean square), by 0.2 in a cell four times as large, and by 0.2 with 60% more starts, which moved a mean of six sites by 0.1. Most hardly moved, and a few by 1 eV or more. Those starts moved HSE06's vertical levels by 0.4 eV, and formation energies in both HSE06 and r²SCAN by 0.2, apart from two sites in Si₃N₄. Where we compared them, HSE06's gaps of such cells lay from about 1.5 eV under measured ones (SiO₂ and AlN) to about 1 over (Nb₂O₅), so whether a level near an edge is in a real film's gap isn't settled.", "check_against_measurements": "We found no measured level of an identified defect in an amorphous nitride. In HSE06, eleven vertical levels in amorphous oxides were 0.9 eV from measured absorption, photoemission and detrapping energies (root mean square), which misses our bar of 0.6, though an absorption also has the attraction that these leave out. The error in a change was 1.2 eV, against 2.1 for predicting none. HSE06's thermodynamic levels in two silicate glasses failed against redox potentials in melts: under 80% of pairs were in order, and changes were worse than predicting none. A melt compensates each charge and these cells don't, and the errors follow the defect's charge, by about 1 eV for each unit.", "warnings": ["Some of these results are doubtful; see the notes after them."], "definitions": "A level is the Fermi level at which two relaxed charges are equal in energy, whatever barrier lies between them. A vertical level keeps the atoms of its first charge, and has no attraction between electron and hole. Each method's edges are its own highest filled and lowest empty levels of the same cell with nothing added. They can be tail states, and they and the film's own traps can lie on the miscoordinated atoms that a fast quench leaves. U is the level at which a charge gains an electron less that at which it loses one. It is given only at sites where every carrier is on or beside the defect, and the spin on the As changes in both steps with no bond between anions made or broken, so its mean needn't be the difference of the mean levels. A carrier counts as spread if under about half of it lies in a sphere of 15 atoms' volume. So small a cell can't hold a shallow, hydrogen-like state. A state with no unpaired electron is spin-restricted. Each method has its own state of each charge, which is the lowest that it found, except that one with a spread carrier has to be 0.7 eV lower to count, and one with a carrier trapped elsewhere 0.5 eV. Charges that weren't tried can be lower, as the film itself can trap further carriers. A bond is any contact within 0.45 Å of the covalent radii's sum that no third atom bridges at over 80°. Formation energies have the Fermi level at the method's own valence edge, and exchange atoms with black As and Si. They leave out what the glass itself gained, where undoing the defect shows a gain. If the As held all the change, its formal valence would be the charge plus 4. An atom's spin or share is that in its Voronoi cell.", "charges_tried": ["+1", "0", "−1"], "site": "6 of 6", "place_angstrom": [8.29, 9.09, 8.79], "bonds_of_the_Si_that_was_there_in_r2scan": "O at 1.62, O at 1.63, N at 1.74, N at 1.77 Å", "the_host_cells_atoms_by_number_of_bonds_in_r2scan": {"N": {"2": 1, "3": 19}, "O": {"2": 50}, "Si": {"3": 1, "4": 39}}, "structure_before_relaxing_made_from_the_r2scan_host": {"lattice_angstrom": [[11.639, 0.125, -0.219], [0.125, 11.409, -0.137], [-0.219, -0.137, 11.221]], "positions_angstrom": {"N1": [8.12, 10.41, 4.03], "N2": [9.36, 0.56, 6.52], "N3": [5.11, 6.68, 9.82], "N4": [4.92, 9.62, 1.82], "N5": [10.39, 4.58, 4.05], "N6": [7.69, 3.04, 0.42], "N7": [8.94, 5.2, 1.93], "N8": [-0.1, 7.8, 9.24], "N9": [3.77, 2.01, 8.81], "N10": [6.03, 2.82, 7.15], "N11": [2.62, 10.43, 1.35], "N12": [6.72, 1.04, 2.52], "N13": [0.15, 7.5, 0.45], "N14": [10.82, 1.34, 8.37], "N15": [5.14, 2.8, 1.83], "N16": [5.77, 8.65, 4.25], "N17": [9.09, 8.79, 10.3], "N18": [6.52, 9.17, 8.76], "N19": [7.24, 10.09, 6.27], "N20": [10.32, 3.21, 6.05], "O21": [1.63, 0.79, 9.92], "O22": [9.0, 10.52, 8.47], "O23": [10.14, 2.74, 1.54], "O24": [1.78, 6.83, 2.58], "O25": [3.99, 0.15, 11.02], "O26": [11.39, 1.98, 3.76], "O27": [6.8, 8.66, 0.02], "O28": [10.94, 6.97, 2.81], "O29": [6.47, 1.94, 9.36], "O30": [1.51, 8.33, 7.02], "O31": [6.81, 4.61, 9.1], "O32": [7.72, 3.83, 5.15], "O33": [6.71, 7.11, 2.31], "O34": [9.65, 4.24, 10.77], "O35": [1.25, 3.5, 5.06], "O36": [3.26, 4.7, 9.05], "O37": [4.26, 7.05, 2.67], "O38": [3.21, 3.71, 6.64], "O39": [8.88, 7.87, 1.41], "O40": [0.13, 2.66, 10.81], "O41": [3.54, 6.96, 7.78], "O42": [3.2, 2.75, 0.05], "O43": [8.24, 10.43, 1.23], "O44": [1.72, 5.82, 6.23], "O45": [9.09, 5.71, 6.29], "O46": [4.17, 9.08, 10.32], "O47": [1.31, 2.94, 8.44], "O48": [11.62, 4.85, 1.42], "O49": [5.34, 0.11, 7.84], "O50": [7.44, 6.06, 0.03], "O51": [4.67, 9.39, 6.62], "O52": [8.29, 7.85, 5.11], "O53": [3.16, 5.06, 4.18], "O54": [0.12, 10.09, -0.1], "O55": [5.31, 2.63, 4.48], "O56": [4.01, 0.62, 3.23], "O57": [0.45, 9.22, 2.4], "O58": [0.14, 0.42, 1.9], "O59": [3.25, 4.86, 1.61], "O60": [8.62, 7.87, 7.78], "O61": [3.39, 7.6, 5.29], "O62": [9.38, 0.69, 2.84], "O63": [10.71, 7.83, 6.32], "O64": [7.2, 1.27, 5.3], "O65": [5.22, 4.52, -0.13], "O66": [11.38, 10.12, 7.49], "O67": [0.38, 5.12, 10.25], "O68": [3.37, 9.87, 4.19], "O69": [2.34, 6.84, 10.17], "O70": [8.63, 2.96, 8.0], "Si71": [11.46, 4.39, -0.17], "Si72": [0.51, 1.89, 9.44], "Si73": [4.17, 3.78, 0.84], "Si74": [3.1, 5.95, 2.8], "Si75": [10.68, 1.49, 2.4], "Si76": [2.38, 4.53, 5.5], "Si77": [6.56, 2.73, 5.54], "Si78": [10.83, 8.68, 10.42], "Si79": [4.06, 10.2, 0.36], "Si80": [3.13, 1.33, 10.28], "Si81": [7.97, 6.51, 1.48], "Si82": [9.78, 2.12, 7.2], "Si83": [5.96, 10.03, 7.37], "Si84": [7.32, 9.12, 4.83], "Si85": [7.12, 3.17, 8.47], "Si86": [9.25, 4.4, 5.37], "Si87": [10.52, 5.41, 2.57], "Si88": [3.54, 6.28, 9.24], "Si89": [11.34, 3.29, 4.67], "Si90": [5.46, 8.11, 2.62], "Si91": [0.43, 7.6, 2.13], "Si92": [8.14, 11.36, 5.52], "Si93": [6.05, 5.34, 10.33], "Si94": [9.06, 3.79, 0.85], "Si95": [4.32, 8.9, 5.12], "Si96": [2.52, 7.18, 6.57], "Si97": [2.87, 3.36, 8.21], "Si98": [8.32, 9.03, 0.45], "Si99": [0.73, 6.69, 10.3], "Si100": [0.03, 8.41, 7.64], "Si101": [8.13, 11.3, 2.59], "Si102": [9.18, 7.32, 6.36], "Si103": [0.88, 10.41, 1.33], "Si104": [5.59, 8.34, 9.97], "Si105": [10.26, 11.23, 7.73], "Si106": [6.69, 2.3, 1.39], "Si107": [5.2, 1.7, 3.16], "Si108": [5.31, 1.65, 8.22], "Si109": [3.7, 10.49, 2.74], "As110": [8.29, 9.09, 8.79]}}, "gap_in_hse06_ev": 5.7, "gap_in_r2scan_ev": 4.69, "levels": [{"charges": "+1/0", "above_valence_edge_in_hse06_ev": 2.44, "below_conduction_edge_in_hse06_ev": 3.26, "above_valence_edge_in_r2scan_ev": 1.63}, {"charges": "0/−1", "above_valence_edge_in_hse06_ev": 1.83, "below_conduction_edge_in_hse06_ev": 3.87, "above_valence_edge_in_r2scan_ev": 1.2}, {"charges": "+1/−1", "above_valence_edge_in_hse06_ev": 2.13, "below_conduction_edge_in_hse06_ev": 3.56, "above_valence_edge_in_r2scan_ev": 1.42}], "vertical_levels": [{"from_charge": "+1", "to_charge": "0", "above_valence_edge_in_hse06_ev": 4.92, "below_conduction_edge_in_hse06_ev": 0.78}, {"from_charge": "0", "to_charge": "+1", "above_valence_edge_in_hse06_ev": 0.24, "below_conduction_edge_in_hse06_ev": 5.46}, {"from_charge": "0", "to_charge": "−1", "above_valence_edge_in_hse06_ev": 3.82, "below_conduction_edge_in_hse06_ev": 1.88}, {"from_charge": "−1", "to_charge": "0", "above_valence_edge_in_hse06_ev": 0.72, "below_conduction_edge_in_hse06_ev": 4.98}], "u_by_charge_in_hse06_ev": {"0": -0.62}, "states_in_hse06": [{"charge": "+1", "unpaired_electrons": 0, "lowest_of_the_charges_tried_at_fermi_levels": "below 2.13 eV", "formation_energy_in_r2scan_ev": 4.08, "correction_included_in_hse06_ev": 0.42, "bonds_of_the_added_As": "O at 1.69, O at 1.70, N at 1.77, N at 1.79 Å", "unpaired_electrons_tried_in_either_method": [0], "starts": {"HSE06": 1, "r²SCAN": 9}, "largest_force_ev_per_angstrom": 0.03}, {"charge": "0", "unpaired_electrons": 1, "carriers": "on or beside the defect", "formation_energy_in_r2scan_ev": 5.71, "bonds_of_the_added_As": "O at 1.75, O at 1.82, N at 1.83, N at 2.14 Å", "atoms_with_most_spin": [{"atom": "N18", "spin": 0.35, "from_the_added_atom_angstrom": 2.1, "bonds": "Si at 1.69, Si at 1.69, As at 2.14 Å"}, {"atom": "As110", "spin": 0.31}, {"atom": "O22", "spin": 0.14, "from_the_added_atom_angstrom": 1.8, "bonds": "Si at 1.62, As at 1.82 Å"}], "unpaired_electrons_tried_in_either_method": [1], "starts": {"HSE06": 1, "r²SCAN": 16}, "largest_force_ev_per_angstrom": 0.03, "relaxed_positions_of_atoms_that_moved_over_0.15_angstrom": {"N8": [-0.07, 8.01, 9.17], "N13": [0.14, 7.63, 0.37], "N14": [10.93, 1.41, 8.3], "N18": [6.18, 9.0, 8.62], "O22": [9.85, 10.21, 8.52], "O26": [11.21, 1.9, 3.86], "O30": [1.51, 8.18, 6.93], "O43": [8.01, 10.29, 1.34], "O46": [4.04, 8.98, 10.39], "O50": [7.32, 5.99, 0.11], "O51": [4.51, 9.54, 6.51], "O62": [9.39, 0.55, 2.64], "O63": [10.59, 8.12, 6.34], "O64": [7.32, 1.35, 5.37], "O66": [11.85, 10.33, 7.13], "O67": [0.16, 5.26, 10.14], "O69": [2.25, 6.78, 10.06], "Si78": [10.83, 8.86, 10.36], "Si83": [5.82, 10.03, 7.34], "Si99": [0.64, 6.8, 10.21], "Si100": [0.1, 8.58, 7.56], "Si104": [5.44, 8.25, 9.96], "Si105": [10.63, 11.27, 7.57], "As110": [8.29, 9.3, 8.75]}}, {"charge": "−1", "unpaired_electrons": 0, "carriers": "on or beside the defect", "lowest_of_the_charges_tried_at_fermi_levels": "above 2.13 eV", "formation_energy_in_r2scan_ev": 6.91, "correction_included_in_hse06_ev": 0.24, "bonds_of_the_added_As": "O at 1.82, N at 1.86, N at 1.94 Å", "unpaired_electrons_tried_in_either_method": [0, 2], "starts": {"HSE06": 1, "r²SCAN": 29}, "largest_force_ev_per_angstrom": 0.045, "relaxed_positions_of_atoms_that_moved_over_0.15_angstrom": {"N2": [9.29, 0.47, 6.86], "N8": [-0.01, 8.11, 9.1], "N13": [0.06, 7.79, 0.32], "N14": [11.04, 1.53, 8.23], "N18": [6.3, 9.11, 8.7], "N19": [7.08, 10.17, 6.27], "O21": [1.67, 0.92, 9.85], "O22": [10.35, 10.53, 9.11], "O24": [1.76, 6.84, 2.37], "O30": [1.33, 8.21, 6.62], "O36": [3.36, 4.77, 8.92], "O38": [3.33, 3.66, 6.54], "O40": [0.23, 2.9, 10.69], "O41": [3.34, 7.17, 7.88], "O43": [8.11, 10.27, 1.34], "O44": [1.8, 5.71, 6.29], "O47": [1.43, 3.1, 8.35], "O48": [11.57, 4.95, 1.31], "O51": [4.52, 9.47, 6.55], "O52": [8.09, 7.83, 5.23], "O53": [3.03, 5.06, 4.1], "O54": [0.29, 10.3, 0.0], "O56": [4.09, 0.55, 3.36], "O58": [0.31, 0.51, 2.06], "O60": [8.34, 7.5, 7.92], "O61": [3.49, 7.48, 5.32], "O62": [9.44, 0.57, 2.68], "O63": [10.4, 8.11, 6.42], "O64": [7.49, 1.37, 5.32], "O66": [11.69, 10.33, 6.99], "O67": [0.06, 5.39, 10.1], "Si71": [11.39, 4.55, -0.29], "Si72": [0.64, 2.09, 9.36], "Si78": [10.8, 9.2, 10.14], "Si83": [5.8, 10.04, 7.37], "Si91": [0.39, 7.68, 1.98], "Si97": [3.0, 3.42, 8.13], "Si99": [0.57, 6.93, 10.22], "Si100": [0.03, 8.6, 7.46], "Si102": [9.01, 7.3, 6.47], "Si105": [10.69, 11.31, 7.78], "As110": [8.24, 9.18, 8.59]}}], "notes_on_the_results": {"warnings": ["HSE06 often shares a hole between two O in silica, as at five of our six sites of Al there, where spin resonance finds it on one."]}}